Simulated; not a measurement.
{"formula": "Ti4SnP2S", "space_group": "P-6m2", "property": "electric field gradients and quadrupole couplings", "method": {"name": "r²SCAN", "program": "dft", "known_error": "In our tests on 74 crystals, 83 quadrupole couplings of various elements lay typically 10% from the measured ones, and within 25% four times in five, though small ones can be far off."}, "notes": ["The gradients are for atoms at rest. Vzz is the tensor's principal value of largest size. A coupling is the size of eQVzz/h, for the isotope's tabulated quadrupole moment Q (Stone, IAEA, INDC(NDS)-0833, 2021). A site's number counts its element's sites in the structure's order.", "Spin–orbit coupling is left out, which can move the gradients at and beside Sn. In our tests it moved some heavy elements' by next to nothing, and Bi's in Bi₂Se₃ by over half."], "caution": "Some of these results are doubtful; see the notes after them.", "structure": {"cell": {"a": 3.506, "c": 12.573}, "sites": [["Ti", "2g", 0, 0, 0.3735], ["Ti", "2h", "1/3", "2/3", 0.1668], ["Sn", "1a", 0, 0, 0], ["P", "2i", "2/3", "1/3", 0.2672], ["S", "1d", "1/3", "2/3", 0.5]], "relaxed_in": "r²SCAN", "starting_structure": "a calculated one from the Open Quantum Materials Database"}, "values": {"sites": {"Ti1": {"Vzz_1e21_V_per_m2": -0.64, "asymmetry": 0.0, "Vzz_axis": "along c", "isotope": "49Ti", "quadrupole_coupling_size_MHz": 3.83, "highest_NQR_line_MHz": 0.821}, "Ti2": {"Vzz_1e21_V_per_m2": 0.03}, "Sn": {"Vzz_1e21_V_per_m2": -23.0, "asymmetry": 0.0}, "P": {"Vzz_1e21_V_per_m2": 0.61, "asymmetry": 0.0}, "S": {"Vzz_1e21_V_per_m2": 0.3, "asymmetry": 0.0, "isotope": "33S", "quadrupole_coupling_size_MHz": 0.505, "highest_NQR_line_MHz": 0.253}}}, "ground_state": {"method": "r²SCAN", "program": "dft", "energy_above_hull_meV_per_atom": 54, "magnetic_order": "none"}, "notes_on_the_results": {"notes": ["At Ti2, a coarser mesh of k-points changes the gradient by 31%.", "At Sn, P and S, a coarser mesh of k-points may change the gradient by up to a quarter, or by 0.04 × 10²¹ V/m² where it is small.", "At Ti2 the asymmetry comes out as 0.00, with Vzz along c, and 49Ti's coupling and highest NQR line as 0.204 and 0.044 MHz. Only Vzz is given as a value, and it shows only that the gradient is near zero, since in a metal so small a one may be mostly the k-mesh's noise."]}, "run_times": {"this_property": ["r²SCAN single point with electric field gradients (8 atoms, 3,703 k-points): 38 s on 16 vCPUs (Intel Xeon).", "r²SCAN single point with electric field gradients (8 atoms, 1,620 k-points): 48 s on 4 vCPUs (Intel Xeon).", "Together these used 13 vCPU-minutes."]}}